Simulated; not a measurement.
{"property": "core-level binding energies and their shifts (XPS)", "surface": "bare Cu(111)", "species": "S (sulfur atom), adsorbed whole. It is bonded to 3 Cu of the surface, in a hollow with no atom of the next layer beneath it.", "structure_from": "r²SCAN+rVV10 in our DFT code relaxed it, after a search with a learned potential. It's the lowest structure found in which the adsorbate stays whole, and its reactions, which may lead lower, weren't searched for. In that functional it lies at -4.73 eV from the clean slab and the free adsorbate.", "series": ["Core levels after adsorption of single atoms on bare Cu(111), changing the element", "Core levels after adsorption of S on the close-packed faces of bare metals, changing the metal", "Core levels after adsorption of S on the metals, nitrides and oxides that meet in selective deposition, changing the surface"], "slab": "The slab was cut from the bulk crystal, with 4 atomic layers. The lowest 2 are held at the bulk's places. Here its cell has 64 Cu and S in all, on 0.88 nm², which makes 1.14 of the added species per nm².", "definition": "A binding energy is the energy that takes one electron out of that atom's core shell, with the other electrons relaxed and the nuclei held, as in the main line of an X-ray photoelectron spectrum (XPS). It counts from the Fermi level. For a shift from a gas, the clean face's work function is added. A shift is this line less the other, so that a positive one is a higher binding energy. Its initial-state part is the change in the depth of the shell's Kohn–Sham level without a hole, and its final-state part is the rest, which is negative where the hole is better screened. Satellites, multiplets and vibrations are left out.", "method": "Plane-wave PAW DFT in VASP 6.6.1, in r²SCAN, RPBE and PBEsol, all on that one structure, with a cutoff of 450 eV, real-space projectors, Gaussian smearing of 0.15 eV, a shifted 4×4 mesh, and the Coulomb kernel cut off across the vacuum. The PAW files are Cu and S_GW. Each energy is the difference of two self-consistent total energies, with and without the hole (ΔSCF). The hole is spherical and has no spin, and the rest of the core is frozen. The runs have no spin. The electron goes to the Fermi level. Our own classical correction, for a charge and its mirror image with the calculated dipole, takes out the repulsion of the hole's periodic images. Charges are Bader's, from critic2, and count the hole's own. They're only a rough guide to a shift, since a hole makes its atom's basin swell, and the border between two atoms of one element moves easily. So a species' gain of Bader electrons overstates what the hole draws from the slab, most of all where its atom is bonded to the surface. A bond here is a distance within about 0.4 Å of the sum of two covalent radii.", "scale": "The calculation gives only differences, so each functional is made to match one measured line of each element, which no shift depends on: S 2p3/2 at 170.2 eV in H2S gas (as given by Jolly, 1980); Cu 2p3/2 at 932.7 eV from the Fermi level in copper (as given by the X-Ray Data Booklet).", "known_errors": "Our lab check was on faces of metals, clean and with atoms or small molecules. r²SCAN missed 19 measured shifts of the substrate's own top atoms by 0.07 eV on average, or 20% of their mean size (RPBE by 0.06 eV and PBEsol by 0.06 eV), and by 0.1 at most, and had the right sign in 15 of the 15 of 0.2 eV or more. It missed 34 binding energies by 0.20 eV on average, or 0.05% (RPBE by 0.26 eV and PBEsol by 0.27 eV), and by 0.7 at most. In a change of those from one species or surface to another it missed by 0.29 eV, or 23% of the changes' mean size. That met our own marks. On the molecules by which we chose the PAW files, r²SCAN's shifts differed on average from those of all-electron PySCF, whose whole core relaxes, by 0.29 eV for S (6%; 6 molecules; 0.05 eV in the final-state part alone) and 0.09 eV for Cu (16%; 3 molecules; 0.10 eV in the final-state part alone). In tests on Al, Cu or Ru, a line moved by 0.02 eV on average and 0.07 at most with the holes twice as far apart, at the same coverage (6 holes, in PBEsol); by 0.01 eV on average and 0.02 at most with a finer k-mesh (6 holes, in PBEsol); by 0.04 eV on average and 0.14 at most with a cutoff of 600 eV and exact projectors (6 holes, in r²SCAN). At the top of a tall species the holes' distance moved one by 0.11 eV. No thicker slab of a metal was tested. No shift of a surface species from a free molecule was checked against measurements, and such a one also has the error of the face's vacuum level. The lines are for this coverage, and include the field of the species in the other cells. In three PBEsol tests outside metals, a quarter of the coverage moved a line by 0.14 to 0.37 eV, or 14 to 27% of the species' change to the vacuum level. A line also depends on its structure: bonds 0.02 Å shorter moved one molecule's Hf 4f by 0.22 eV.", "substrate": {"about": "Its own lines are of a hole in a supercell of 64 atoms of the bulk crystal, at the slab's calculated lattice. The scales' crystals have lattices of their own, so even a pure metal's line can differ a little from the one that sets its scale.", "binding_energy_eV": {"Cu 2p3/2": {"r²SCAN": 932.8, "RPBE": 932.81, "PBEsol": 932.81}}, "clean_face's_work_function_eV": {"r²SCAN": 4.85, "RPBE": 4.61, "PBEsol": 4.92}, "work_function_with_the_species_in_r²SCAN_eV": 5.08}, "lines": [{"line": "S 2p3/2", "atom": "S1", "which_is": "S, bonded to 3 Cu of the surface", "atoms_like_it_with_itself": 1, "bond_lengths_ang": {"surface Cu": [2.2, 2.21, 2.21]}, "height_over_the_clean_face's_outermost_heavy_atom_ang": 1.6, "binding_energy_eV": {"r²SCAN": 160.65, "RPBE": 160.79, "PBEsol": 160.9}, "shifts": [{"from": "free H2S's S bonded to 2 H", "eV": {"r²SCAN": -4.7, "RPBE": -4.8, "PBEsol": -4.38}, "initial-state_part_in_r²SCAN_eV": 0.05, "final-state_part_in_r²SCAN_eV": -4.75}], "in_r²SCAN": {"bader_charge_without_and_with_the_hole_e": [-0.6, -0.52], "species'_gain_of_bader_electrons_with_the_hole": 0.92, "correction_for_the_hole's_images_already_included_eV": 0.0}}, {"line": "Cu 2p3/2", "atom": "Cu2", "which_is": "surface Cu bonded to 9 Cu, and to S of the species", "atoms_like_it_with_itself": 3, "bond_lengths_ang": {"Cu": "2.47 to 2.66", "species S": [2.21]}, "height_over_the_clean_face's_outermost_heavy_atom_ang": 0.0, "binding_energy_eV": {"r²SCAN": 932.72, "RPBE": 932.74, "PBEsol": 932.75}, "shifts": [{"from": "the substrate's own line", "eV": {"r²SCAN": -0.08, "RPBE": -0.07, "PBEsol": -0.06}, "initial-state_part_in_r²SCAN_eV": 0.02, "final-state_part_in_r²SCAN_eV": -0.1}], "in_r²SCAN": {"bader_charge_without_and_with_the_hole_e": [0.13, 0.62], "correction_for_the_hole's_images_already_included_eV": 0.0}}], "agreement_of_the_functionals": {"shifts_whose_sign_they_agree_on": 1, "shifts_whose_sign_they_disagree_on": 0, "other_shifts_within_0.1_eV_of_zero_in_one_or_more": 1, "their_mean_span": "0.22 eV, or 9% of the shifts' mean size"}, "clean_face's_top_atoms'_binding_energies_in_r²SCAN_eV": ["Cu bonded to 9 Cu, 0.0 Å deep: 932.48", "Cu bonded to 12 Cu, 2.0 Å deep: 932.77"], "structure": {"about": "In Å, with z along the outward normal. The atoms with lines are numbered, and the rest of the species and the slab's nearest atoms follow.", "cell_ang": [[10.07, 0.0, 0.0], [-5.035, 8.721, 0.0], [0.0, 0.0, 18.0]], "atoms": ["S1 0.00 0.00 0.00", "Cu2 1.32 0.77 -1.59", "Cu -1.34 0.77 -1.57", "Cu -0.01 -1.53 -1.59", "Cu 3.79 0.74 -1.66", "Cu 2.52 2.93 -1.66", "Cu 2.50 1.45 -3.66", "Cu 0.00 1.44 -3.66", "Cu 2.53 -1.46 -1.65", "Cu -0.01 2.94 -1.65", "Cu 1.25 -0.72 -3.67", "Cu -2.55 -1.46 -1.65", "Cu 1.26 3.63 -3.67", "Cu 3.77 -0.73 -3.68"]}, "run_times": ["the ground state of a slab in VASP, in PBEsol and then RPBE and then r²SCAN (65 atoms): 911 s on 16 vCPUs (AMD EPYC).", "a core hole of a slab in VASP, in PBEsol and then RPBE and then r²SCAN, 2 runs (65 atoms): 1,040 to 1,861 s each on 16 vCPUs (AMD EPYC)."]}